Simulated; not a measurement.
{"formula": "Ni5GaAs2", "space_group": "Immm", "property": "optical response and colour of a metal", "method": {"name": "r²SCAN", "program": "dft", "known_error": "In our tests on 21 metals, its reflectance near 633 nm missed the measured one by 4 percentage points in the median, but by 19 to 28 in copper, TiN and AuAl₂, and in an earlier test by 38 in VN."}, "notes": ["The spectrum is that of independent particles, without local fields or spin–orbit coupling. The free electrons' damping isn't calculated, but taken as 0.1 eV. The transitions between bands are smeared by 0.1 eV, and their lifetimes, which would smooth peaks and dips, are left out.", "A reflectance is a flat surface's at normal incidence, and the colour is that of its mirror reflection in daylight. They and ε are means over polarisations. The film is free-standing and has that mean ε, and the sunlight is AM1.5G. The sphere is far smaller than the wavelength, and a value for a range is a mean over photon energy.", "The lowest plasmon is taken as the first energy at which ε₁ rises through zero with an ε₂ under 2, or under 5 if that zero is sharp. The strongest peak of energy loss can lie far higher. Over 8 eV ε₁ often grazes zero, so the plasmon can be many eV wide, and another zero could have counted. Its energy hasn't been tested against measurement."], "values": {"unscreened_plasma_energy_of_free_electrons_eV": 4.17, "least_unscreened_plasma_energy_over_polarisations_eV": 3.34, "polarisation_of_plasmon_and_onset": "along a", "lowest_plasmon_eV": 18.27, "interband_onset_eV": null, "reflectance_percent": {"450 nm": 44, "550 nm": 54, "633 nm": 62, "650 nm": 62}, "permittivity_at_633_nm": {"ε1": -7.6, "ε2": 16}, "interband_ε2": {"0.5 eV": 70, "0.75 eV": 66, "1 eV": 38, "1.25 eV": 32, "1.5 eV": 27, "2 eV": 15, "3 eV": 9.5, "5 eV": 9.4}, "plasmonic_quality_−ε1/ε2_at_633_nm": 0.47, "colour_CIELAB": {"L*": 79, "a*": 3, "b*": 10, "C*": 10}, "sunlight_absorbed_by_an_opaque_piece_percent": 38, "daylight_through_a_10_nm_film_percent": 32, "width_of_hyperbolic_range_eV": 0.0, "absorption_of_a_small_sphere_in_water_um2_per_um3": {"400 to 700 nm": 21, "700 to 1350 nm": 4.5}, "mean_interband_ε2_from_800_to_2500_nm": 44}, "structure": {"cell": {"a": 3.617, "b": 5.02, "c": 11.111}, "sites": [["Ni", "2a", 0, 0, 0], ["Ni", "8l", 0, 0.2513, 0.3841], ["Ga", "2d", 0.5, 0, 0.5], ["As", "4i", 0, 0, 0.2083]], "relaxed_in": "r²SCAN", "starting_structure": "a calculated one from the Alexandria database"}, "ground_state": {"method": "r²SCAN", "program": "dft", "energy_above_hull_meV_per_atom": 42, "magnetic_order": "none"}, "notes_on_the_results": {"notes": ["The free electrons' plasma energy is 4.17 eV (5.1 along a, 3.3 along b and 3.9 along c). The plasmon is given for light polarised along a, where the crystal conducts best. That polarisation's ε₁ first rises through zero at 3.28 eV, but with an ε₂ of 9.4 that is too damped to count as a plasmon. The lowest zero that is sharp, or has little loss, is the plasmon at 18.27 eV.", "For light polarised along a, the ε₂ of the transitions between bands is already over 1 at 0.3 eV, the lowest energy that is looked at, so no onset is given. A clear window, in which it stays under 1 just above the plasmon, is looked for only where the plasmon lies under 5 eV.", "At 633 nm, by axis, ε is −7.1 + 17i along a, −3.9 + 17i along b and −12 + 14i along c. Depending on the polarisation, it reflects 61% along a, 56% along b and 68% along c, a contrast of 12 points.", "The absorption of a small sphere of it in water has no strong, clear peak between 0.5 and 5 eV, but rises to 52 μm² per μm³ by 5 eV. The sphere's plasmon needs ε₁ near −3.5 and a small ε₂.", "From 4.33 eV to 5.71 eV, ε₁ is negative for one polarisation and positive for another, and that is the widest of several such stretches. But to count as hyperbolic it has to be larger in size than ε₂ in both, and no such range is 0.05 eV wide. Within that stretch it comes nearest at 5.52 eV, where ε is −2.1 + 8.0i along a, −1.3 + 8.8i along b and 1.3 + 9.0i along c."]}, "run_times": {"this_property": ["r²SCAN single point with independent-particle optics (8 atoms, 576 k-points, 126 bands, k·p interpolation between the k-points): 2.0 min on 4 vCPUs (AMD EPYC)."]}}